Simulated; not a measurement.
{"step": "Rh(acac)3* → Rh(CH3C(O)CHC(CH2)O)(acac)2* + H*", "covered_by": "O*, 8 in the cell, or 5.1 a nm²", "abbreviations": {"acac": "acetylacetonate, C5H7O2"}, "face": "Rh(111)", "about": "Part of a network of reactions for the thermal atomic layer deposition of Rh on itself. The slab was cut from the crystal at rev-vdW-DF2's lattice (a = 3.811 Å), and is 6.6 Å thick, with its lowest 50% of atoms held. In rev-vdW-DF2's tests of this slab with Cl, CO and an adatom, a finer k-mesh than the energies' moved an energy of adsorption by up to 0.01 eV (0.6%), a wider cell (where the site was the same) by 0.04 eV (2.1%), and more held layers by 0.06 eV (3.0%), where the percentages are of those energies' mean size. The clean slab has no moment in rev-vdW-DF2, but r²SCAN+rVV10 has a magnetic state that is 3 meV an atom lower, which isn't used.", "method": "Plane-wave PAW DFT in our DFT code. rev-vdW-DF2 made the structures and vibrations, from starts that learned potentials proposed, and r²SCAN+rVV10, optB88-vdW and RPBE are single points on those structures. optB88-vdW is close kin to rev-vdW-DF2, so their agreement shows little. RPBE has no dispersion, so it binds large fragments too weakly, to the slab and to each other. A star marks what is adsorbed. Energies are electronic, with no zero-point energy unless they say so. PET-MAD ran with D3 dispersion. The slab is Rh100, with its lowest 50 atoms held, in a cell of 1.57 nm² by 27.5 Å, with a dipole correction. Its k-mesh is 2×2 shifted for structures and 3×3 for energies, which are extrapolated from a Gaussian smearing of 0.2 eV. Each energy had a search for lower electronic states. rev-vdW-DF2's also tested for a magnet, and the other methods have spin only where it found one. In a bond or a structure the slab's atoms are marked (s) and the layer's (l), and z is from the slab's highest atom under the layer alone. Atoms count as bonded within 1.22 times the sum of their covalent radii plus 0.1 Å, and hollows of different stacking aren't told apart. Wavenumbers are with the slab held still, so by the reduced mass the stretch of a bond to one of its atoms is too low, by up to about half where that atom is much the lighter. The layer is held still too, so the stretch of a heavy atom's bond to one of its light atoms can be several times too low. The layer's copies are spectators, and whatever the equation names is added to them. Every structure has that same count, which stay whole on the slab but are arranged anew, and its energy is taken against the layer alone, as its own search arranged it, which needn't be the lowest way. What is added can squeeze the spectators into the rest of a small cell, which can cost more than on a wide face at this coverage. Only a metal atom that is added, bare or in a complex, may bond to spectators, and not if one of its ligands is their like. Any other bond to one counts as another species, and so as another step. Whether such a layer would form, or last at a process's temperature, isn't tested here. Each reactant and product is at its lowest found, in a cell of its own with the whole layer. But Rh(acac)3* was sought by landing the free molecule, so a lower form may lie behind a barrier. A path may pass through such a form, and the values still count from the given one.", "the_layer_alone_in_rev-vdW-DF2": {"copies_by_their_bonds": {"O to 3 Rh": 8}}, "search": "The learned potential PET-MAD began 18 scans and 40 guesses with the bonds half made, tried tops in 64 further arrangements of the spectators, and refined the lowest. DFT tried 3 of its lowest paths, and a lower one may exist. Moves between sites, of the spectators too, are taken to be faster than the step.", "known_errors": ["Against 15 barriers of small molecules on Ru, Rh, Ir and NiAl, derived from measurements (three are those of functionals that match molecular beams, one of them RPBE), the mean absolute error was 0.41 eV (46% of the mean size) in rev-vdW-DF2, 0.50 (55%) in r²SCAN+rVV10, 0.35 (39%) in optB88-vdW and 0.16 (18%) in RPBE. On average rev-vdW-DF2 put the 7 from the gas 0.56 eV (77%) too low, the 5 splittings on the surface 0.29 eV (31%) too low and the 3 recombinations 0.28 eV (22%) too high. In rev-vdW-DF2, 29 differences between them of over 0.2 eV (0.87 on average) were 58% off, and 86% had the right sign. So rev-vdW-DF2 missed our pass mark (0.2 eV and 25%, with differences under 50% off and 85% right in sign). RPBE met it. Trends between faces are barely tested. No measured case had a halogen, a precursor or a large ligand, or was on Mo or a silicide.", "In all 26 whole reactions that were checked against tabulated enthalpies (of metal halides, carbonyls and RuO₄), all four methods put the way from the gaseous precursor to the film too far uphill, by a mean 1.6 to 1.9 eV a molecule (47% to 57% of the mean size). Their spread doesn't show this error, and how it's shared among the steps is unknown.", "That check is of clean faces. Among spectators only two values were checked, water's binding among O on Ru and CO's barrier to burning among O on Rh (with 0.44 of a layer, against the measured 0.5), and the mean absolute error was 0.18 eV (20% of the mean size) in rev-vdW-DF2, 0.33 (37%) in r²SCAN+rVV10, 0.18 (21%) in optB88-vdW and 0.27 (30%) in RPBE. These are too few for a pass.", "A lower arrangement may exist. A fragment that is no step's reactant has seldom had such a start.", "Of 161 random states and tops on covered faces, a search twice as long from another seed found one lower by over 0.1 eV for 29 (18%), by 1.12 eV at most, and only a higher one for 25. It found one for 1 of the 2 that had none.", "In 14 random cases with no spin in the narrower cells, VASP's r²SCAN+rVV10 gave the saddles' heights over their two ends within 0.008 eV of this program's on average (1.0% of their mean size), and 0.04 eV at worst."], "outcome": "The top is a saddle that was converged on DFT's forces, with a negative curvature along its mode. DFT relaxations from its two sides gave the structures before and after it. Those could stop at 0.05 eV/Å, so either may be a shelf and no true minimum.", "top_above_the_reactants_eV": {"covered": {"rev-vdW-DF2": 0.37, "r²SCAN+rVV10": 0.29, "optB88-vdW": 0.48, "RPBE": 0.47, "range": "0.19 eV, 47% of their mean size (0.19 eV without RPBE)"}, "clean": {"rev-vdW-DF2": 0.39, "r²SCAN+rVV10": 0.33, "optB88-vdW": 0.5, "RPBE": 0.5}}, "top_above_the_free_molecule_eV": {"covered": {"rev-vdW-DF2": -1.23, "r²SCAN+rVV10": -2.28, "optB88-vdW": -1.27, "RPBE": 3.35, "range": "5.63 eV, 277% of their mean size (1.05 eV without RPBE)", "signs": "differ, but only by RPBE's"}, "clean": {"rev-vdW-DF2": -2.05, "r²SCAN+rVV10": -2.94, "optB88-vdW": -2.02, "RPBE": 2.06}}, "rise_of_the_top_from_the_clean_face_eV": {"rev-vdW-DF2": 0.81, "r²SCAN+rVV10": 0.66, "optB88-vdW": 0.75, "RPBE": 1.3, "range": "0.64 eV, 73% of their mean size (0.15 eV without RPBE)", "signs": "agree"}, "rates": {"about": "By transition-state theory, at kT/h over the highest in free energy of the top and the two sides, with no tunnelling, diffusion or count of equivalent paths. Where two fragments meet, a constant is per site, and is to be multiplied by both coverages. The adsorbate's atoms vibrate harmonically on a rigid slab, with imaginary modes and those under 50 cm⁻¹ raised to that, which understates the entropy of what is loosely bound. They leave out the layer's own vibrations and the entropy of its arrangements. The products apart have no energy here, so no rise to them is counted.", "°C": [200, 300, 400], "forward": {"rev-vdW-DF2_zero_point_change_to_the_top_eV": -0.14, "rev-vdW-DF2_prefactor_over_the_top_at_300_°C_per_s": "5.8e+12", "log10_rate_constant_per_s": {"rev-vdW-DF2": [10.3, 10.8, 11.1], "r²SCAN+rVV10": [11.1, 11.4, 11.7], "optB88-vdW": [9.1, 9.8, 10.3], "RPBE": [9.2, 9.8, 10.3], "range": [2.0, 1.6, 1.4], "range_without_RPBE": [2.0, 1.6, 1.4]}}, "from_the_gas": {"about": "Of an ideal gas that is trapped at every collision, and then either leaves or takes this step, on 15 sites a nm². It assumes a free way to where the path begins, which may be a ready hole in the layer, so the real chance may be orders of magnitude lower.", "collisions_per_site_and_s_at_10_Pa": [4000.0, 3700.0, 3400.0], "log10_chance_per_collision_if_the_way_in_is_free": {"rev-vdW-DF2": [0.0, 0.0, -0.4], "r²SCAN+rVV10": [0.0, 0.0, 0.0], "optB88-vdW": [0.0, 0.0, -0.3], "RPBE": [-44.7, -38.8, -34.5], "range": [44.7, 38.8, 34.5], "range_without_RPBE": [0.0, 0.0, 0.4]}}}, "in_rev-vdW-DF2": {"apart": {"Rh(acac)3*": "C to 1 Rh (×5); O to 1 Rh (×3)"}, "along_the_path": {"before": {"eV_against_the_top_on_the_structures_mesh": -0.38, "parting_C11–H12_Å": 1.1, "bonded": "C to 1 Rh (×5); O to 1 Rh (×3)"}, "top": {"eV_against_the_top_on_the_structures_mesh": 0.0, "parting_C11–H12_Å": 1.42, "bonded": "C to 1 Rh (×6); H to 1 Rh; O to 1 Rh (×3)"}, "after": {"eV_against_the_top_on_the_structures_mesh": -0.43, "parting_C11–H12_Å": 2.24, "bonded": "C to 1 Rh (×5); H to 3 Rh; O to 1 Rh (×3)"}}, "at_the_top": {"bonds_to_the_slab_Å": {"C8–Rh(s)": [2.21], "C10–Rh(s)": [2.29], "C11–Rh(s)": [2.25], "H12–Rh(s)": [1.72], "O15–Rh(s)": [2.09], "C34–Rh(s)": [2.18], "O35–Rh(s)": [2.1], "C36–Rh(s)": [2.16], "C38–Rh(s)": [2.22], "O43–Rh(s)": [2.16]}, "own_bonds_Å": {"C2–C6": 1.5, "Rh1–O7": 2.03, "C6–O7": 1.27, "C6–C8": 1.45, "C8–C10": 1.47, "C10–C11": 1.46, "Rh1–O15": 2.08, "C10–O15": 1.36, "C16–C20": 1.51, "Rh1–O21": 2.0, "C20–O21": 1.29, "C20–C22": 1.4, "C22–C24": 1.41, "C24–C25": 1.5, "Rh1–O29": 2.01, "C24–O29": 1.28, "C30–C34": 1.51, "Rh1–O35": 2.04, "C34–O35": 1.4, "C34–C36": 1.47, "C36–C38": 1.44, "C38–C39": 1.51, "Rh1–O43": 2.06, "C38–O43": 1.38}, "bader_charge_e": -0.34, "bader_charges_e": {"Rh1": 1.37, "C2": 0.01, "C6": 0.8, "O7": -1.04, "C8": -0.11, "C10": 0.53, "C11": -0.09, "O15": -0.99, "C16": 0.02, "C20": 0.71, "O21": -1.04, "C22": -0.05, "C24": 0.76, "C25": 0.02, "O29": -1.03, "C30": 0.01, "C34": 0.43, "O35": -0.96, "C36": -0.07, "C38": 0.48, "C39": 0.01, "O43": -0.97}, "work_function_eV": {"the_layer_alone": 6.08, "with_it": 4.21}, "wavenumbers_cm-1": "711i 28 54 56 65 82 98 102 105 109 121 128 152 170 171 182 184 205 217 219 231 239 245 248 256 262 266 270 300 316 325 333 339 357 378 394 411 432 437 443 455 470 485 505 543 549 559 580 588 635 650 651 655 684 689 767 799 806 819 866 885 900 928 928 929 940 984 990 994 1000 1003 1006 1013 1017 1019 1047 1060 1074 1137 1152 1186 1187 1211 1236 1245 1256 1338 1341 1346 1347 1349 1367 1378 1391 1391 1396 1398 1415 1418 1420 1422 1423 1426 1434 1450 1474 1503 1538 1550 2790 2926 2928 2930 2940 2947 2952 2989 3000 3006 3009 3013 3035 3041 3043 3055 3056 3056 3078 3115", "to_the_nearest_spectators_Å": ["H33–O(l) 2.24", "H37–O(l) 2.53", "H40–O(l) 2.65"], "structure_Å": "Rh1 0.00 0.00 3.10; C2 -3.98 1.07 3.64; H3 -4.63 1.88 3.30; H4 -4.06 0.93 4.73; H5 -4.34 0.14 3.15; C6 -2.55 1.27 3.25; O7 -1.68 0.70 3.98; C8 -2.23 2.17 2.16; H9 -2.97 2.99 2.16; C10 -0.86 2.65 2.01; C11 -0.50 4.03 2.33; H12 -0.28 5.01 1.33; H13 -1.27 4.60 2.87; H14 0.51 4.13 2.73; O15 0.15 1.74 1.96; C16 0.58 -2.83 6.22; H17 1.39 -2.97 6.96; H18 0.52 -3.73 5.58; H19 -0.38 -2.74 6.75; C20 0.80 -1.61 5.37; O21 -0.06 -1.50 4.42; C22 1.87 -0.75 5.63; H23 2.55 -1.05 6.43; C24 2.14 0.48 5.00; C25 3.37 1.26 5.35; H26 3.11 2.32 5.50; H27 3.87 0.87 6.24; H28 4.06 1.22 4.49; O29 1.42 1.01 4.09; C30 -2.48 -2.87 3.00; H31 -2.57 -3.97 2.95; H32 -2.17 -2.58 4.02; H33 -3.46 -2.43 2.78; C34 -1.43 -2.38 2.02; O35 -1.36 -0.99 1.93; C36 -0.11 -3.04 2.08; H37 -0.14 -4.07 2.47; C38 1.19 -2.44 2.09; C39 2.34 -3.20 2.70; H40 2.18 -4.28 2.71; H41 3.30 -2.98 2.18; H42 2.49 -2.82 3.73; O43 1.44 -1.08 2.08; Rh(s) -2.30 1.63 0.01; Rh(s) -0.78 3.92 0.10; Rh(s) 0.49 1.59 -0.09; Rh(s) -2.11 -2.98 0.04; Rh(s) -0.90 -0.67 -0.10; Rh(s) 0.58 -3.03 0.04; Rh(s) 1.81 -0.71 -0.01; O(l) -4.78 -1.45 1.25; O(l) 0.50 -6.19 1.24; O(l) 3.31 -6.19 1.25"}}, "notes": ["In RPBE the reactant lies above the free molecule at this structure, so barriers and rates from that state mean little there."], "doubts": ["The barrier to getting through the layer from the gas has no estimate here, and may be what limits this step."], "run_times": ["a search for a fragment's layers with the learned potential PET-MAD (133 atoms): 1,316 s on 16 vCPUs (AMD EPYC).", "anneals by molecular dynamics, and relaxations with a learned potential, and not DFT (108 atoms): 112 s on one shared H100.", "relaxations with a learned potential, and not DFT (108 atoms): 1 s on one shared H100.", "rev-vdW-DF2 relaxation of a slab in our DFT code, 4 runs (108 atoms): 73 to 109 s each on 16 vCPUs (AMD EPYC).", "rev-vdW-DF2 single point on a slab in our DFT code, with a search for lower electronic states, 4 runs (108 to 151 atoms): 65 to 1,093 s each on 16 vCPUs (AMD EPYC).", "a search for a fragment's poses with the learned potential PET-MAD (143 atoms): 920 s on 16 vCPUs (AMD EPYC).", "a search for a step's saddles with the learned potential PET-MAD, 2 runs (143 to 151 atoms): 905 to 1,587 s each on 16 vCPUs (AMD EPYC).", "a search for a fragment's poses among spectators with the learned potential PET-MAD (151 atoms): 787 s on 16 vCPUs (AMD EPYC).", "rev-vdW-DF2 search for a saddle and its ends in our DFT code, with the learned potential PET-MAD choosing the steps (151 atoms): 1,919 s on 16 vCPUs (AMD EPYC).", "r²SCAN+rVV10 single point on a slab in our DFT code, with a search for lower electronic states, 2 runs (108 to 151 atoms): 341 to 435 s each on 16 vCPUs (AMD EPYC).", "optB88-vdW single point on a slab in our DFT code, with a search for lower electronic states, 2 runs (108 to 151 atoms): 108 to 137 s each on 16 vCPUs (AMD EPYC).", "RPBE single point on a slab in our DFT code, with a search for lower electronic states, 2 runs (108 to 151 atoms): 83 to 112 s each on 16 vCPUs (AMD EPYC).", "rev-vdW-DF2 force constants of an adsorbate by finite differences in our DFT code, 8 runs (151 atoms): 1,108 to 1,439 s each on 16 vCPUs (AMD EPYC)."]}